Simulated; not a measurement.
{"material": "amorphous C₈₁H₁₉ at 2.298 g/cm³", "family": "covalent amorphous films", "design": {"base": "C", "second": "H", "second_percent": 19, "third": null, "third_percent": 0, "fourth": null, "fourth_percent": 0, "packing": 75}, "nominal_atomic_percent": {"C": 81.0, "H": 19.0}, "method": "One cell of this glass, which learned potentials quenched from the melt and DFT then relaxed. One cell's values scatter about the glass's. Springs hindered gas molecules from forming while it was hot, and where there is Si they also hinder any O from bonding to C or H. The density is an input. So fast a quench leaves far more dangling bonds than a real film has, and the composition may really crystallise or unmix. VASP then calculated the cells in r²SCAN+rVV10 at one k-point, without spin. A learned potential proposes how the ions follow a strain or a field, and directions in which it slides are pinned. That can leave one cell's modulus a fifth too high. The moduli are Voigt's averages, an upper bound. Neighbours are counted within 0.4 Å of the sum of their covalent radii but not across four-membered rings, and their means are over the atoms other than hydrogen. The mean bond length averages each kind of bond's median, and leaves out bonds to hydrogen. The formation energy is from the elements' crystals and molecules, with no correction. The electrons' responses are plain r²SCAN's. The spectrum is of independent electrons on a finer mesh, with the empty bands raised by HSE06's shift. The index is at 633 nm, from ε∞ in a finite field, with that spectrum's dispersion.", "check_against_measurements": {"summary": "Against measurements on deposited films, at their measured densities, this method's mean error, and its root-mean-square error in a change, were: Young's modulus 15% high and 31% (9 cases, and 4 with no value); index 31% high and 76% (10 cases, and 7 with no value); dielectric constant κ 4% low and 23% (13 cases, and 1 with no value). Over amorphous materials of all sorts, they were 1% high and 2% for 50 bond lengths, and 1% high and 13% for 53 coordination numbers. The index did no better than predicting no change. No formation energy or thermal conductivity was compared.", "properties": {"Young's modulus": {"bar": "missed, with an error in a change of 31%, against a bar of 22% and 143% for predicting no change", "least_change_taken_as_resolved": "37%"}, "dielectric constant κ": {"bar": "missed, with an error in a change of 23%, against a bar of 15% and 40% for predicting no change", "least_change_taken_as_resolved": "27%"}, "mean bond length": {"bar": "missed, with an error in a change of 2.7% among films, against a bar of 2% and 22% for predicting no change", "least_change_taken_as_resolved": "4%"}, "mean coordination number": {"bar": "missed, with an error in a change of 13% (15% among films), against a bar of 10% and 69% for predicting no change", "least_change_taken_as_resolved": "17%"}}, "failed": {"refractive index": "an error in a change of 76%, against a bar of 3.5% and 18% for predicting no change"}}, "atoms_in_the_cell": {"C": 94, "H": 22}, "density_g_per_cm3": 2.298, "youngs_modulus_gpa": 318.973, "mean_coordination": 3.404, "mean_bond_length_angstrom": 1.476, "formation_energy_ev_per_atom": 0.378, "pressure_gpa": 7.161, "bulk_modulus_gpa": 207.815, "shear_modulus_gpa": 128.185, "hse06_gap_between_levels_at_gamma_ev": 0.561, "failures": ["It gave no response to a field. Its gap in r²SCAN is under 0.25 eV, which is too narrow for a finite field."], "structure_from_the_learned_potential": {"cubic_cell_side_angstrom": 9.405, "positions_angstrom": {"C": [[5.609, 0.61, 6.353], [2.886, 4.174, 4.355], [0.528, 4.399, 6.923], [0.517, 8.948, 9.293], [8.64, 2.883, 1.102], [7.368, 7.337, 2.364], [9.238, 2.088, 6.614], [5.046, 1.296, 2.869], [4.765, 0.06, 5.214], [7.379, 3.071, 0.452], [8.465, 8.274, 4.194], [9.16, 0.717, 9.371], [0.926, 6.671, 8.27], [9.065, 3.746, 2.181], [2.159, 6.615, 9.09], [5.874, 9.076, 8.583], [4.001, 6.289, 4.263], [8.622, 5.599, 3.748], [7.842, 7.251, 7.013], [6.842, 4.945, 2.0], [1.357, 2.136, 2.874], [7.882, 0.111, 7.382], [2.343, 0.03, 3.028], [5.381, 0.505, 4.083], [2.998, 8.127, 3.09], [5.611, 6.844, 6.293], [8.923, 3.412, 6.62], [1.911, 3.99, 6.57], [7.895, 6.957, 3.689], [3.408, 5.94, 8.847], [1.639, 0.187, 1.82], [6.493, 4.041, 0.873], [3.873, 3.447, 0.862], [3.562, 8.674, 5.329], [1.162, 1.676, 7.085], [6.416, 9.034, 7.183], [1.475, 8.651, 0.843], [7.539, 9.325, 3.564], [2.253, 7.495, 0.799], [8.258, 1.032, 6.225], [3.36, 2.059, 8.026], [6.321, 2.218, 3.219], [5.118, 4.264, 0.279], [8.238, 5.954, 7.033], [4.983, 0.468, 1.614], [2.436, 9.067, 6.122], [3.499, 7.608, 4.281], [0.173, 5.632, 7.455], [0.849, 3.415, 2.995], [8.608, 8.253, 7.525], [4.597, 5.798, 0.455], [2.125, 2.849, 7.592], [7.172, 8.755, 2.343], [6.873, 1.432, 5.696], [7.95, 0.867, 8.635], [2.147, 1.29, 3.706], [6.524, 2.795, 6.207], [8.23, 4.752, 2.594], [5.3, 3.816, 8.257], [4.905, 4.561, 5.863], [6.746, 1.1, 4.212], [3.612, 5.394, 7.631], [5.93, 2.533, 7.793], [4.625, 5.745, 3.089], [3.645, 5.184, 5.223], [0.717, 5.646, 4.027], [3.775, 2.203, 0.103], [6.567, 7.695, 6.686], [7.277, 5.081, 6.475], [6.738, 6.403, 1.586], [3.115, 7.268, 1.908], [7.589, 3.759, 6.379], [2.022, 3.35, 5.189], [6.951, 2.038, 8.86], [5.862, 3.518, 3.847], [4.346, 1.041, 0.413], [0.018, 1.73, 0.872], [5.988, 5.542, 6.09], [4.08, 6.204, 1.877], [6.732, 0.629, 9.393], [4.588, 0.33, 8.53], [2.742, 5.353, 6.457], [0.248, 7.933, 8.341], [4.809, 1.457, 7.499], [1.009, 1.404, 1.756], [5.821, 6.781, 0.558], [5.714, 4.686, 3.116], [4.659, 4.521, 7.328], [2.419, 1.857, 5.04], [5.955, 8.103, 0.255], [6.35, 9.228, 1.221], [5.405, 3.324, 5.268], [1.386, 4.271, 4.019], [1.961, 0.938, 6.086]], "H": [[1.708, 3.198, 8.542], [8.559, 8.271, 5.261], [4.02, 3.273, 1.916], [3.461, 3.67, 3.599], [2.993, 4.082, 0.753], [8.183, 5.076, 4.6], [4.643, 2.561, 5.314], [8.788, 0.485, 5.46], [1.916, 8.32, 6.711], [3.8, 9.056, 8.188], [3.501, 1.862, 5.167], [4.39, 9.014, 1.908], [1.035, 1.031, 7.947], [1.22, 6.202, 3.231], [2.848, 1.109, 8.108], [2.065, 6.187, 6.353], [4.091, 1.802, 2.989], [6.993, 2.335, 2.392], [0.065, 8.455, 3.785], [6.974, 6.823, 4.274], [0.883, 6.21, 4.937], [4.587, 7.167, 6.264]]}}, "structure_relaxed_by_dft": {"cubic_cell_side_angstrom": 9.405, "positions_angstrom": {"C": [[5.609, 0.601, 6.355], [2.895, 4.184, 4.339], [0.513, 4.409, 6.892], [0.509, 8.95, 9.304], [8.664, 2.911, 1.07], [7.399, 7.331, 2.37], [9.227, 2.083, 6.589], [5.07, 1.301, 2.859], [4.765, 0.054, 5.216], [7.396, 3.109, 0.413], [8.506, 8.263, 4.209], [9.156, 0.721, 9.375], [0.916, 6.652, 8.289], [9.09, 3.768, 2.159], [2.152, 6.615, 9.09], [5.866, 9.09, 8.605], [4.03, 6.293, 4.273], [8.633, 5.597, 3.77], [7.816, 7.24, 7.029], [6.828, 4.939, 2.02], [1.368, 2.145, 2.864], [7.881, 0.11, 7.39], [2.35, 0.04, 3.037], [5.373, 0.506, 4.085], [2.994, 8.121, 3.095], [5.585, 6.85, 6.277], [8.91, 3.42, 6.585], [1.904, 3.997, 6.558], [7.921, 6.952, 3.708], [3.404, 5.942, 8.846], [1.637, 0.193, 1.827], [6.502, 4.058, 0.852], [3.88, 3.439, 0.877], [3.549, 8.664, 5.342], [1.154, 1.69, 7.092], [6.408, 9.038, 7.204], [1.477, 8.655, 0.849], [7.553, 9.316, 3.582], [2.253, 7.506, 0.796], [8.249, 1.018, 6.217], [3.346, 2.053, 8.031], [6.357, 2.213, 3.211], [5.105, 4.259, 0.292], [8.216, 5.944, 7.057], [4.99, 0.46, 1.615], [2.399, 9.066, 6.088], [3.506, 7.604, 4.28], [0.16, 5.624, 7.465], [0.868, 3.426, 2.973], [8.587, 8.239, 7.554], [4.602, 5.795, 0.448], [2.109, 2.861, 7.594], [7.194, 8.762, 2.362], [6.86, 1.419, 5.711], [7.945, 0.873, 8.632], [2.162, 1.302, 3.703], [6.506, 2.782, 6.221], [8.236, 4.757, 2.602], [5.299, 3.816, 8.258], [4.9, 4.549, 5.861], [6.748, 1.089, 4.218], [3.611, 5.408, 7.63], [5.924, 2.529, 7.79], [4.658, 5.761, 3.099], [3.647, 5.185, 5.219], [0.73, 5.658, 4.006], [3.765, 2.189, 0.111], [6.548, 7.696, 6.696], [7.261, 5.086, 6.482], [6.734, 6.411, 1.611], [3.114, 7.262, 1.91], [7.577, 3.757, 6.377], [2.022, 3.366, 5.177], [6.958, 2.043, 8.86], [5.876, 3.509, 3.848], [4.325, 1.018, 0.42], [0.015, 1.743, 0.87], [5.977, 5.55, 6.077], [4.098, 6.214, 1.877], [6.737, 0.638, 9.405], [4.572, 0.322, 8.524], [2.739, 5.363, 6.453], [0.228, 7.925, 8.369], [4.79, 1.456, 7.498], [1.009, 1.405, 1.753], [5.824, 6.785, 0.545], [5.728, 4.681, 3.115], [4.657, 4.517, 7.329], [2.418, 1.874, 5.038], [5.971, 8.104, 0.265], [6.377, 9.229, 1.233], [5.405, 3.314, 5.266], [1.406, 4.291, 4.013], [1.942, 0.954, 6.091]], "H": [[1.697, 3.223, 8.546], [8.607, 8.242, 5.279], [4.044, 3.251, 1.93], [3.472, 3.666, 3.587], [2.981, 4.062, 0.799], [8.219, 5.076, 4.637], [4.641, 2.547, 5.294], [8.761, 0.465, 5.446], [1.843, 8.314, 6.651], [3.799, 9.032, 8.16], [3.497, 1.904, 5.178], [4.395, 9.008, 1.925], [1.006, 1.065, 7.966], [1.203, 6.196, 3.173], [2.823, 1.107, 8.097], [2.062, 6.205, 6.366], [4.112, 1.812, 2.97], [7.058, 2.325, 2.402], [0.102, 8.459, 3.795], [7.002, 6.832, 4.3], [0.916, 6.248, 4.903], [4.555, 7.175, 6.259]]}}, "run_times": ["melt and quenches on learned NEPs in LAMMPS, and an anneal on PET-MAD-S 1.6, 6 runs (115 to 116 atoms): 3,444 to 6,190 s each on 4 vCPUs (AMD EPYC, Intel Xeon).", "r²SCAN+rVV10 relaxation in VASP, 4 runs (116 atoms): 266 to 360 s each on 16 vCPUs (AMD EPYC, Intel Xeon).", "a step, with no result, 2 runs: 48 to 1,478 s each on 16 vCPUs (Intel Xeon).", "r²SCAN+rVV10 elastic constants in VASP, 4 runs (116 atoms): 489 to 666 s each on 16 vCPUs (AMD EPYC, Intel Xeon).", "HSE06 levels in VASP, 2 runs (116 atoms): 42 to 79 s each on 16 vCPUs (AMD EPYC, Intel Xeon).", "r²SCAN optical spectrum in VASP, 2 runs (116 atoms): 309 to 329 s each on 16 vCPUs (AMD EPYC)."]}